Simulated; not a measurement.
{"property": "migration barrier, by several methods", "host": "GaN", "host_structure": "wurtzite", "defect": "interstitial Mg", "charge": 2, "unpaired_electrons": 0, "definition": "The highest point of the lowest path that was found on which the guest can travel without end in at least one direction, counted from the defect's lowest form (a form is a relaxed local minimum), at a fixed charge and spin. As for diffusion in equilibrium, the path needn't pass through that form, though a guest that starts there has to get out of it first. The guest may take a host atom's site while that atom stays beside it (within 3.3 Å for the lowest form, unless the path has a lower one, and about 4.7 Å on the way, or 0.3 Å more in the larger cell). It leaves out the energy to form the defect, and any trapping at others. That path is r²SCAN's, for travel in all three dimensions, to within about 0.05 eV. Only this charge was tried. It needn't be the stable one at a given Fermi level.", "in_every_method": "The structures are r²SCAN's, in fixed supercells on the host's r²SCAN lattice, and the other methods' values are at those. A method shares the doubts of those that it builds on. There is no zero-point, thermal or spin–orbit term, and the two functionals have no added dispersion term. The values are for supercells with no spin polarisation, and a state with opposite moments on two parts of the defect can be lower. A charged cell has a uniform background, and no correction, which would nearly cancel in a barrier.", "check_against_measurements": "Only the two functionals were set against measurements of anything like this defect. The search can miss a lower form or path, which no later method would mend, and a measured barrier can include trapping or be along a harder direction.", "methods": [{"method": "r²SCAN", "program": "dft", "how": "Plane-wave PAW DFT, on the host's r²SCAN lattice, with the supercell fixed and all atoms free. Forms were relaxed from many starts and joined by climbing-image elastic bands, in r²SCAN at 420 eV, in 96 sites with one mean-value k-point. The search then went on from its low forms and hops in 300 sites with one mean-value k-point. In all it took 77 relaxations and 46 bands in r²SCAN. r²SCAN's barrier is from single points on the deciding structures, at 520 eV with 2×2×2 k-points. Those runs were made earlier, and aren't among the times below.", "known_error": "It missed 10 loosely measured barriers of interstitials, most in nitrides, by 0.43 eV on average (at worst 1.15 too low).", "barrier_eV": 2.07}, {"method": "HSE06", "program": "dft", "how": "r²SCAN's value, plus the change from r²SCAN to HSE06 in self-consistent single points, in 96 sites at 520 eV with one mean-value k-point.", "known_error": "With its own structures it did about as well as r²SCAN on those.", "barrier_eV": 2.13}, {"method": "RPA+ on r²SCAN's orbitals", "program": "dft", "how": "r²SCAN's value, plus the change from r²SCAN to exact exchange with random-phase correlation and a local short-range correction, evaluated once on r²SCAN's orbitals. That is for the whole cell of 96 sites at 500 eV, without the cores' correlation, at the one k-point (½, ½, 0).", "known_error": "It wasn't checked on this sort of defect, and was no nearer than r²SCAN to other guests' measured barriers. Another k-point moved its change by up to 0.24 eV in a test with a small gap, and by 0.03 or less in four others.", "barrier_eV": 2.15, "each_run_with_its_scf": ["30.1 minutes on 32 vCPUs, with 26 GiB", "29.6 minutes on 32 vCPUs, with 26 GiB"]}, {"method": "RPA+ on HSE06's orbitals", "program": "dft", "how": "HSE06's value, plus the change from HSE06 to exact exchange with random-phase correlation and a local short-range correction, evaluated once on HSE06's orbitals. That is for the whole cell of 96 sites at 500 eV, without the cores' correlation, at the one k-point (½, ½, 0).", "known_error": "It wasn't checked on this sort of defect, and was no nearer than r²SCAN to other guests' measured barriers. Other k-points moved its change by up to 0.05 eV in five hops in Si and Ge.", "barrier_eV": 2.15, "each_run_with_its_scf": ["39.0 minutes on 32 vCPUs, with 34 GiB", "32.9 minutes on 32 vCPUs, with 34 GiB"]}, {"method": "CCSD(T) embedded in RPA+", "program": "dft", "how": "The value in RPA+ on HSE06's orbitals, plus the change when coupled cluster with singles, doubles and perturbative triples replaces it for 56 electrons on and around 1 Mg and 6 N, in the same cell and at the same k-point. It keeps about 8 to 11 virtual natural orbitals for each occupied one, with an MP2 correction for more. The rest of the crystal stays in RPA+.", "known_error": "It wasn't checked on this sort of defect, and was no nearer than r²SCAN to other guests' measured barriers. A larger region or more virtual orbitals moved it by up to 0.03 eV in five simple closed-shell hops.", "barrier_eV": 2.18, "each_run_with_its_scf_and_rpa": ["82.5 minutes on 32 vCPUs, with 38 GiB", "77.0 minutes on 32 vCPUs, with 38 GiB"]}], "warnings_in_those_runs": {"correlation_precision": "With these settings, the correlated method runs partly below double precision."}, "structures": {"about": "r²SCAN's places in the smaller cell, in Å, of the atoms near the change, at the minimum and then at the saddle, where like atoms are paired by nearness. The saddle needn't lie beside the minimum, so the arrows needn't show a single hop, and an atom's periodic image may be nearer to the guest than the place that is shown. A star marks CCSD(T)'s region.", "unit_cell_ang": [[3.183, 0.0, 0.0], [-1.591, 2.757, 0.0], [0.0, 0.0, 5.183]], "supercell_ang": [[0.0, 0.0, -10.367], [9.549, -5.513, 0.0], [-9.549, -5.513, 0.0]], "atoms": ["Mg* 0.00 0.00 0.00 → 0.00 0.00 -1.27", "N* 0.00 1.78 -1.57 → 0.00 1.87 -1.60", "N* -1.55 -0.89 -1.57 → -1.62 -0.93 -1.60", "N* 1.55 -0.89 -1.57 → 1.62 -0.94 -1.60", "N* 1.57 0.90 0.94 → 1.61 0.93 0.98", "N* -1.57 0.90 0.94 → -1.60 0.93 0.98", "N* 0.00 -1.81 0.94 → 0.00 -1.86 0.98", "Ga -1.79 1.03 -1.12 → -1.93 1.11 -0.88", "Ga 1.79 1.03 -1.12 → 1.93 1.11 -0.88", "Ga 0.00 -2.06 -1.12 → 0.00 -2.23 -0.88", "Ga 0.00 1.94 1.70 → 0.00 1.86 1.62", "Ga -1.68 -0.97 1.70 → -1.61 -0.93 1.62", "Ga 1.68 -0.97 1.70 → 1.62 -0.93 1.62", "Ga 0.00 1.84 -3.57 → 0.00 1.87 -3.60", "Ga -1.59 -0.92 -3.57 → -1.62 -0.94 -3.60", "Ga 1.59 -0.92 -3.57 → 1.62 -0.94 -3.60"]}, "run_times": ["r²SCAN single point, in the DFT code, 2 runs (97 atoms): 12 to 13 s each on 16 vCPUs (AMD EPYC).", "HSE06 single point, in the DFT code, 2 runs (97 atoms): 56 to 57 s each on 16 vCPUs (AMD EPYC).", "RPA+ single point on r²SCAN's orbitals, in the DFT code, 2 runs (97 atoms): 1,780 to 1,807 s each on 32 vCPUs (AMD EPYC).", "RPA+ single point on HSE06's orbitals, in the DFT code, 2 runs (97 atoms): 1,977 to 2,344 s each on 32 vCPUs (AMD EPYC).", "CCSD(T) within RPA+ single point on HSE06's orbitals, in the DFT code, 2 runs (97 atoms): 4,622 to 4,950 s each on 32 vCPUs (AMD EPYC)."]}